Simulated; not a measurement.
{"formula": "GeSbS", "space_group": "C2/m", "property": "Bader charges", "method": {"name": "r²SCAN+rVV10, with Bader's analysis of the density", "program": "our DFT code", "known_error": "In our tests on over 100 crystals, our DFT code's and VASP's mean charges of an element differed by 0.01 e in the median, and by about 0.3 e at most, in perchlorates, where our DFT code's match a calculation with all the electrons."}, "notes": ["A Bader charge is not an oxidation state: in a salt it's usually smaller, and in an alloy it also counts how the atoms share the space.", "Our own script averages the atoms' charges, and gives any maximum of the density on a bond between two like atoms of a non-metal or metalloid to those atoms.", "Electrons between the atoms, as in an electride, count as an atom's unless the density has a maximum there.", "The values leave out spin–orbit coupling."], "structure": {"cell": {"a": 14.663, "b": 3.292, "c": 7.068, "beta": 114.19}, "sites": [["Ge", "4i", 0.0715, 0, 0.3631], ["Sb", "4i", 0.1288, 0, 0.7751], ["S", "4i", 0.3646, 0, 0.7583]], "relaxed_in": "r²SCAN+rVV10", "starting_structure": "a calculated one from the Alexandria database"}, "values": {"mean_charges_e": {"Ge": 0.62, "Sb": 0.17, "S": -0.79}, "mean_basin_volumes_Å3": {"Ge": 17.8, "Sb": 32.0, "S": 28.0}}, "ground_state": {"method": "r²SCAN+rVV10", "program": "our DFT code", "energy_above_hull_meV_per_atom": 68, "magnetic_order": "none"}, "run_times": {"this_property": ["Our DFT code, r²SCAN+rVV10 single point with Bader charges (6 atoms, 648 k-points): 10 s on 16 vCPUs (AMD EPYC)."]}}